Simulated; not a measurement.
{"formula": "ScNb3Sn2C2", "space_group": "P3m1", "property": "electric field gradients and quadrupole couplings", "method": {"name": "r²SCAN", "program": "dft", "known_error": "In our tests on 74 crystals, 83 quadrupole couplings of various elements lay typically 10% from the measured ones, and within 25% four times in five, though small ones can be far off."}, "notes": ["The gradients are for atoms at rest. Vzz is the tensor's principal value of largest size. A coupling is the size of eQVzz/h, for the isotope's tabulated quadrupole moment Q (Stone, IAEA, INDC(NDS)-0833, 2021). A site's number counts its element's sites in the structure's order.", "Spin–orbit coupling is left out, which can move the gradients at and beside Sn. In our tests it moved some heavy elements' by next to nothing, and Bi's in Bi₂Se₃ by over half."], "caution": "Some of these results are doubtful; see the notes after them.", "values": {"sites": {"Sc": {"Vzz_1e21_V_per_m2": 1.77, "asymmetry": 0.0, "isotope": "45Sc", "quadrupole_coupling_size_MHz": 9.41, "highest_NQR_line_MHz": 2.02}, "Nb1": {"Vzz_1e21_V_per_m2": 0.52, "asymmetry": 0.0, "Vzz_axis": "along c", "isotope": "93Nb", "quadrupole_coupling_size_MHz": 4.04, "highest_NQR_line_MHz": 0.674}, "Nb2": {"Vzz_1e21_V_per_m2": 2.51, "asymmetry": 0.0, "Vzz_axis": "along c", "isotope": "93Nb", "quadrupole_coupling_size_MHz": 19.5, "highest_NQR_line_MHz": 3.24}, "Nb3": {"Vzz_1e21_V_per_m2": 2.79, "asymmetry": 0.0, "Vzz_axis": "along c", "isotope": "93Nb", "quadrupole_coupling_size_MHz": 21.6, "highest_NQR_line_MHz": 3.6}, "Sn1": {"Vzz_1e21_V_per_m2": -26.6, "asymmetry": 0.0}, "Sn2": {"Vzz_1e21_V_per_m2": -29.3, "asymmetry": 0.0}, "C1": {"Vzz_1e21_V_per_m2": 0.06, "asymmetry": 0.0}, "C2": {"Vzz_1e21_V_per_m2": -0.06, "asymmetry": 0.0}}}, "structure": {"cell": {"a": 3.263, "c": 14.106}, "sites": [["Sc", "1a", 0, 0, 0], ["Nb", "1a", 0, 0, 0.3391], ["Nb", "1b", "1/3", "2/3", 0.501], ["Nb", "1b", "1/3", "2/3", 0.8285], ["Sn", "1a", 0, 0, 0.6647], ["Sn", "1b", "1/3", "2/3", 0.1746], ["C", "1c", "2/3", "1/3", 0.4198], ["C", "1c", "2/3", "1/3", 0.9108]], "relaxed_in": "r²SCAN", "starting_structure": "a calculated one from the Open Quantum Materials Database"}, "ground_state": {"method": "r²SCAN", "program": "dft", "energy_above_hull_meV_per_atom": 15, "magnetic_order": "none"}, "notes_on_the_results": {"notes": ["At Nb1, a coarser mesh of k-points changes the gradient by 9%.", "By Löwdin's projections, Nb1's d orbitals hold 4.19 electrons, and dxy + dx²−y² − (dxz + dyz)/2 − dz² is −0.10, with z along the axis of Vzz; Nb2's d orbitals hold 4.21 electrons, and dxy + dx²−y² − (dxz + dyz)/2 − dz² is −0.04, with z along the axis of Vzz; Nb3's d orbitals hold 4.14 electrons, and dxy + dx²−y² − (dxz + dyz)/2 − dz² is −0.03, with z along the axis of Vzz. These counts move charge from anions to cations, so they compare only between sites with like neighbours, and to about 0.03 electron. A positive imbalance makes Vzz more positive, but uneven p orbitals, which aren't counted, often outweigh it.", "At Sc, Sn1, Sn2, C1 and C2, a coarser mesh of k-points may change the gradient by up to a quarter, or by 0.04 × 10²¹ V/m² where it is small."]}, "run_times": {"this_property": ["r²SCAN single point with electric field gradients, 2 runs (8 atoms): 20 s (1,815 k-points) and 39 s (3,528 k-points) on 16 vCPUs (Intel Xeon).", "r²SCAN single point (8 atoms, 900 k-points): 40 s on 4 vCPUs (Intel Xeon).", "Together these used 18 vCPU-minutes."]}}